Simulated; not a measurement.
{"formula": "Y6PtSe5", "space_group": "C2/m", "property": "Bader charges", "method": {"name": "r²SCAN, with Bader's analysis of the density", "program": "our DFT code", "known_error": "In our tests on over 100 crystals, our DFT code's and VASP's mean charges of an element differed by 0.01 e in the median, and by about 0.3 e at most, in perchlorates, where our DFT code's match a calculation with all the electrons."}, "notes": ["A Bader charge is not an oxidation state: in a salt it's usually smaller, and in an alloy it also counts how the atoms share the space.", "Our own script averages the atoms' charges, and gives any maximum of the density on a bond between two like atoms of a non-metal or metalloid to those atoms.", "Electrons between the atoms, as in an electride, count as an atom's unless the density has a maximum there.", "The values leave out spin–orbit coupling."], "values": {"mean_charges_e": {"Y": 1.76, "Pt": -2.82, "Se": -1.55}, "mean_basin_volumes_Å3": {"Y": 15.9, "Pt": 37.2, "Se": 32.4}}, "structure": {"cell": {"a": 7.13, "b": 12.326, "c": 7.107, "beta": 109.58}, "sites": [["Y", "4i", 0.2369, 0, 0.7583], ["Y", "8j", 0.2368, 0.1586, 0.2378], ["Pt", "2a", 0, 0, 0], ["Se", "2d", 0, 0.5, 0.5], ["Se", "4g", 0, 0.3343, 0], ["Se", "4h", 0, 0.1751, 0.5]], "relaxed_in": "r²SCAN", "starting_structure": "a calculated one from the Alexandria database"}, "ground_state": {"method": "r²SCAN", "program": "our DFT code", "energy_above_hull_meV_per_atom": 0, "magnetic_order": "none"}, "run_times": {"this_property": ["Our DFT code, r²SCAN single point with Bader charges (12 atoms, 288 k-points): 21 s on 16 vCPUs (AMD EPYC)."]}}